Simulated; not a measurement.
{"property": "capture of carriers at a defect's level", "host": "α-Al₂O₃", "formula": "Al2O3", "space_group": "R-3c", "defect": "an interstitial O next to an interstitial O", "symbol": "O_i–O_i", "level": "(+1/0)", "method": "Every value is calculated by DFT, and not measured, in our plane-wave PAW DFT code. Each is under its method's name: the screened hybrid HSE06; DD-r²SCAN, which is r²SCAN with a share of 1/ε∞ = 0.322 of unscreened exact exchange; the middle-range hybrid HISS; or plain r²SCAN, whose gap is too narrow. The cell has 190 sites, on r²SCAN's lattice, with one mean-value k-point and smooth cutoffs centred on 510 eV (HSE06 and HISS) and 540 eV (DD-r²SCAN and r²SCAN). Each charge's start came from a search of many sites, shapes and spins in r²SCAN and HSE06, on an earlier build. HSE06 relaxed those starts. To find two states that a downhill path joins, one charge's structure is then given the other charge and relaxed. Each method relaxed both states at those spins, and followed each along the line through the minima, with closed shells kept unpolarised. Lower electronic states were searched for at both minima's structures, and not at the other points. The points take a looser SCF tolerance than the default, which moved a test's energy by under 0.2 meV. Where the carrier leaves its orbital on the defect, the difference of the two curves is extended as a straight line. Levels have Kumagai and Oba's correction (Phys. Rev. B 89, 195205), and count from that method's own band edges. The ions beyond the cell are added, as a second vibration that a point charge displaces, to the relaxation energies, Huang–Rhys factors, light, barriers and cross-sections. Cross-sections follow Alkauskas, Yan and Van de Walle (Phys. Rev. B 90, 075202), on each method's anharmonic curves. All take HSE06's electron–phonon coupling with the bands within 26 meV of the edge, uncorrected for the cell's charge, and a point charge's Sommerfeld factor at HSE06's harmonic mean mass. That analysis is by our own code. There is no spin–orbit coupling, dispersion term, vibrational entropy or narrowing of the gap by vibrations.", "lab_check": {"result": "This kind missed most of the marks that were set before it was compared with measurements. Only its levels passed. The figures are HSE06's, mostly for Si, Ge and GaN, and no gate oxide or silicon nitride was checked.", "levels": "Passed in HSE06 and DD-r²SCAN, and missed in the other two. 55 of 57 were found, and missed by 0.13 eV on average (10% of the gap), and by up to 0.67. DD-r²SCAN's missed by 0.13, HISS's by 0.18 and r²SCAN's by 0.28. Differences within a host missed by 0.14 eV, which is 90% of their mean size, though those over 0.2 eV had the right sign in 93% of pairs. The only three in oxides (Ga₂O₃ and ZnO) were all about 0.4 eV too shallow (34 to 71% of their depth). HSE06's gaps of GaN and AlN are 8% too narrow, and the other hybrids' 5 to 16% too wide. Oxides' gaps may be further off.", "relaxation_energies": "Missed. 20 were too large by 0.17 eV on average (53% of the measured mean), as an offset and not a factor, and the other hybrids' were larger still. In GaN about 0.07 eV of that comes from how the measured ones are defined. Changes within a host were good to 28%, and those over 0.1 eV had the right sign in 96% of pairs. Ten phonon energies were 37% too low, largely as they leave out the ions beyond the cell.", "light": "Missed. All 16 energies were too low, by 0.45 eV on average (17%; DD-r²SCAN's missed by 12% and HISS's by 11%) and by up to 1.3 in ZnO, though changes over 0.2 eV within a host all had the right sign. Ten widths in GaN were within 11% on average, but their order was unreliable.", "cross_sections": "Missed badly. 30 of 44 got a value. The 16 that release under three times their relaxation energy were off by a median factor of 10, and by up to 10⁵. The other 14 were off by a median factor of about 6,000, and by up to 10¹⁰ or more, nearly all too low, as were all 7 at attractive centres.", "barriers": "Missed. The cross-sections' own had a value for only 11, which missed by 0.02 eV on average, or as much as their size. Of the 16 classical barriers on the curves, 8 were under 0.1 eV, and the rest were 0.12 to 2.3 eV. So a high barrier or a small cross-section here doesn't show that the real capture is slow."}, "known_error": "A random sample, of 69 levels of 25 defects, was repeated in HSE06 in a cell about twice as large, at one k-point. In gaps over 2 eV the levels moved by 0.3% of the gap on average, the relaxation energies by 1.5% of their mean and the barriers by 5% of theirs. In narrower gaps those were 1.3%, 7% and 27%, the last mostly in a few cases. Cross-sections typically moved under twofold, but at worst by over 10⁵ (in Ge). By the later, fuller set of those repeats, about one in nine distances between the minima, and one in seven Huang–Rhys factors, moved by 10% or more. Searching 26 crossings in all coordinates changed their barriers by about 20% of their mean, and lowered 5 by over 0.1 eV. In a small cell, VASP's HSE06 repeated 172 sums of the two relaxation energies to 0.3% of their mean in the wider gaps, and to 0.5% in the narrower. In one more it ended in another electronic state, and was 55% higher. A barrier that rests on an extended curve is rough. Searching 61 defects again, with three times the random moves, found a lower state at 7 of their 183 stable charges (4%).", "definitions": "Q is the mass-weighted distance along the straight line from the higher charge's minimum (x = 0) to the lower's (x = 1). A charge's relaxation energy is its energy at the other's structure above its own minimum. Its phonon energy is from the cell's curvature along Q about that minimum, and its Huang–Rhys factor counts the phonons in its relaxation. A barrier on the curves is the least classical energy at which the two states meet, with the carrier at its band's edge. Tunnelling or a crossing off the line can make a real activation energy far lower, and a repulsive centre's field adds to it. Marcus's is (released − λ)²/4λ, for the mean relaxation energy λ, where the two are within twofold. A capture is inverted if it releases more than the final charge's relaxation energy. Light's energies are vertical ones, between the level and that band's edge. They're given where they lie in the gap and both charges keep the carrier on the defect, and don't show that it glows. A width is at half height, for a Gaussian. It takes one vibration along the line for all those in the cell, and so is narrower than they would give wherever soft and stiff ones both take part. A cross-section is for direct capture by many phonons alone, into one final structure, and is the coefficient over √(3kT/m), with the density-of-states mass. It leaves out capture through excited or hydrogen-like states, other vibrations, Auger capture and light, so a real one can be far larger. The carrier is taken to be in its band, though many oxides trap holes by themselves. A host's atom between the sites, with an empty site beside it, has sometimes just swung aside by about 1 Å, with its bonds whole. A small v is a vacancy.", "notes_with_values_in_HSE06_unless_they_name_another_method": ["Some of these results are doubtful; see the notes after them."], "band_gap_eV": {"HSE06": 8.11, "DD-r²SCAN": 10.15, "HISS": 9.45, "r²SCAN": 7.15}, "level_above_valence_band_eV": {"HSE06": 1.06, "DD-r²SCAN": 1.95, "HISS": 1.46, "r²SCAN": 0.6}, "distance_between_the_minima_u½Å": {"HSE06": 1.25, "DD-r²SCAN": 1.34, "HISS": 1.34, "r²SCAN": 1.03}, "longest_move_of_an_atom_Å": {"HSE06": 0.08, "DD-r²SCAN": 0.09, "HISS": 0.09, "r²SCAN": 0.07}, "part_of_each_relaxation_energy_from_ions_beyond_the_cell_eV": 0.39, "states": [{"charge": 1, "net_spin_μB": 1, "structure_in_HSE06": "One O lies 0.64 Å from a 4-fold site of O, with 1 O at 1.26 Å and 2 Al at 1.83 to 1.87 Å. One O lies 0.68 Å from a 4-fold site of O, with 1 O at 1.35 Å and 2 Al at 1.75 to 1.79 Å. Those two atoms are 3.10 Å apart. Of the host's other atoms, these have drawn apart: Al–O from 1.97 to 2.63 Å, O–Al from 1.86 to 2.69 Å, Al–O from 1.97 to 2.67 Å and Al–O from 1.86 to 2.70 Å.", "relaxation_energy_eV": {"HSE06": 0.97, "DD-r²SCAN": 1.3, "HISS": 1.33, "r²SCAN": 0.73}, "phonon_energy_meV": {"HSE06": 66, "DD-r²SCAN": 71, "HISS": 72, "r²SCAN": 53}, "Huang_Rhys_factor": {"HSE06": 12.0, "DD-r²SCAN": 16.0, "HISS": 17.0, "r²SCAN": 9.9}}, {"charge": 0, "net_spin_μB": 0, "structure_in_HSE06": "One O lies 0.69 Å from a 4-fold site of O, with 1 O at 1.35 Å and 2 Al at 1.75 to 1.80 Å. One O lies 0.69 Å from a 4-fold site of O, with 1 O at 1.35 Å and 2 Al at 1.75 to 1.80 Å. Those two atoms are 3.14 Å apart. Of the host's other atoms, these have drawn apart: Al–O from 1.97 to 2.64 Å, O–Al from 1.86 to 2.64 Å, Al–O from 1.97 to 2.64 Å and Al–O from 1.86 to 2.64 Å.", "relaxation_energy_eV": {"HSE06": 1.4, "DD-r²SCAN": 1.6, "HISS": 1.62, "r²SCAN": 0.84}, "phonon_energy_meV": {"HSE06": 73, "DD-r²SCAN": 75, "HISS": 75, "r²SCAN": 60}, "Huang_Rhys_factor": {"HSE06": 17.0, "DD-r²SCAN": 20.0, "HISS": 20.0, "r²SCAN": 11.0}}], "electron_capture": {"reaction": "O_i–O_i(+1) + e⁻ → O_i–O_i(0)", "centre": "attractive", "energy_released_eV": {"HSE06": 7.06, "DD-r²SCAN": 8.2, "HISS": 7.98, "r²SCAN": 6.55}, "barrier_on_the_curves_eV": {"HSE06": "over 2.5", "DD-r²SCAN": "over 2.5", "HISS": "over 2.5", "r²SCAN": "over 2.5"}, "Marcus's_barrier_eV": {"HSE06": "over 2.5", "DD-r²SCAN": "over 2.5", "HISS": "over 2.5", "r²SCAN": "over 2.5"}, "emitted_light_eV": {"HSE06": 5.66, "DD-r²SCAN": 6.59, "HISS": 6.37, "r²SCAN": 5.71}, "its_width_at_0_K_eV": {"HSE06": 0.83, "DD-r²SCAN": 0.88, "HISS": 0.88, "r²SCAN": 0.63}, "absorbed_light_that_frees_the_carrier_eV": {"HSE06": 8.03, "DD-r²SCAN": 9.5, "HISS": 9.32}, "doubts_on_the_cross_section": "In HSE06 the capture releases over three times its relaxation energy, where one vibration gives far too little, and other routes usually take over. An attractive centre often captures much faster through its hydrogen-like states.", "direct_multiphonon_cross_section_at_300_K_cm²": {"HSE06": "under 1e-24", "DD-r²SCAN": "under 1e-24", "HISS": "under 1e-24", "r²SCAN": "under 1e-24"}, "in_HSE06": {"coupling_eV_per_u½Å": 0.034, "coupling_taken_at": "O_i–O_i(0)", "Sommerfeld_factor_at_300_K": 10.0}}, "hole_capture": {"reaction": "O_i–O_i(0) + h⁺ → O_i–O_i(+1)", "centre": "neutral", "energy_released_eV": {"HSE06": 1.06, "DD-r²SCAN": 1.95, "HISS": 1.46, "r²SCAN": 0.6}, "barrier_rests_on_an_extended_curve_in": "DD-r²SCAN and HISS", "barrier_on_the_curves_eV": {"HSE06": 0.0, "DD-r²SCAN": 0.06, "HISS": 0.0, "r²SCAN": 0.01}, "Marcus's_barrier_eV": {"HSE06": 0.0, "DD-r²SCAN": 0.04, "HISS": 0.0, "r²SCAN": 0.01}, "emitted_light_eV": {"HSE06": 0.09, "DD-r²SCAN": 0.65, "HISS": 0.13}, "absorbed_light_that_frees_the_carrier_eV": {"HSE06": 2.45, "DD-r²SCAN": 3.56, "HISS": 3.08, "r²SCAN": 1.44}, "direct_multiphonon_cross_section_at_300_K_cm²": {"HSE06": 5.9e-16, "DD-r²SCAN": 1.8e-16, "HISS": 5.2e-16, "r²SCAN": 3.7e-16}, "its_range_among_the_hybrids_in_decades": 0.5, "in_HSE06": {"coupling_eV_per_u½Å": 0.011, "coupling_taken_at": "O_i–O_i(+1)", "Sommerfeld_factor_at_300_K": 1.0, "coefficient_at_300_K_cm³_per_s": 4.7e-09, "cross_section_cm²": {"150 K": 8.4e-16, "450 K": 4.7e-16}, "its_activation_energy_near_300_K_eV": -0.01}}, "agreement_between_methods": {"the_level_lies": {"in the gap's lower half": "HSE06, DD-r²SCAN, HISS and r²SCAN"}, "the_lower_barrier_on_the_curves_is": {"the hole's": "HSE06, DD-r²SCAN, HISS and r²SCAN"}, "the_electron's_capture_is": {"inverted": "HSE06, DD-r²SCAN, HISS and r²SCAN"}, "the_hole's_capture_is": {"inverted": "HSE06, DD-r²SCAN and HISS", "not inverted": "r²SCAN"}, "range_of_λ_among_the_hybrids_as_percent_of_its_mean": 21}, "atoms_in_HSE06": {"orbital_that_takes_the_carrier": "By Löwdin's projections at x = 0.5 and one k-point, which can make like atoms differ, it has 34% on O3 (mostly p), 28% on O2 (mostly p), 6% on O9 (mostly p) and 6% on O10 (mostly p), and 2% on the half of the atoms that is furthest from the defect.", "bonds_and_near_distances_that_change_most_Å_from_+1_to_0": ["Al2–O3 1.893 → 1.804", "Al3–O2 1.829 → 1.747", "O3–O2 1.265 → 1.347", "Al6–O3 1.818 → 1.738", "Al4–O2 1.869 → 1.801", "Al5–O9 2.177 → 2.112"], "columns": "atom | place at x = 0, in Å from the defect's middle | move to x = 1, in Å | moments at x = 0 and 1, in μB | Bader charges likewise", "nearest_atoms": ["O1 | -1.22 -0.71 0.64 | -0.01 0.03 0.01 | 0.00 0.00 | -0.90 -0.90", "O2 | 1.22 0.71 -0.64 | 0.01 0.03 -0.05 | 0.35 0.00 | -0.57 -0.90", "O3 | 0.85 0.77 0.57 | 0.01 0.00 0.04 | 0.40 0.00 | -0.54 -0.89", "O4 | -1.03 -0.30 -0.63 | -0.04 -0.04 -0.02 | 0.00 0.00 | -0.88 -0.89", "Al1 | -2.19 -2.13 0.96 | 0.02 0.01 0.01 | 0.00 0.00 | 2.58 2.58", "Al2 | 0.27 -0.69 1.63 | 0.04 0.05 -0.04 | 0.01 0.00 | 2.58 2.59", "Al3 | 3.00 0.86 -1.06 | -0.05 -0.04 0.04 | 0.02 0.00 | 2.58 2.58", "Al4 | 0.42 -0.64 -1.66 | 0.01 0.07 0.03 | 0.01 0.00 | 2.59 2.59", "O5 | 2.09 -0.47 -2.35 | -0.01 -0.02 -0.04 | 0.02 0.00 | -1.70 -1.71", "O6 | -0.61 -2.06 2.35 | 0.02 0.03 0.00 | 0.00 0.00 | -1.71 -1.71", "O7 | -2.87 -0.75 2.30 | 0.00 0.00 0.01 | 0.00 0.00 | -1.71 -1.71", "O8 | 2.11 2.10 -2.31 | 0.00 0.02 -0.04 | 0.00 0.00 | -1.71 -1.72", "O9 | -0.51 0.84 -2.40 | -0.07 0.01 -0.03 | 0.05 0.00 | -1.66 -1.70", "O10 | -0.42 0.95 2.34 | 0.00 -0.01 0.04 | 0.03 0.00 | -1.67 -1.70", "Al5 | -2.15 0.98 -0.98 | 0.02 0.00 -0.03 | 0.00 0.00 | 2.59 2.59", "Al6 | 0.24 2.42 1.02 | -0.01 -0.07 -0.04 | 0.01 0.00 | 2.58 2.59"]}, "curves_in_HSE06": {"columns": "x | Q in u½Å | the cell's energy in eV above its own minimum, of O_i–O_i(+1) | of O_i–O_i(0). Brackets mark a point that the curve leaves out, as one charge's electrons are changing their state there or before it, and a dash one that wasn't obtained.", "points": ["-1.67 | -2.09 | 2.609 | 7.230", "-1.25 | -1.56 | 1.409 | 5.080", "-0.83 | -1.04 | 0.611 | 3.370", "-0.43 | -0.54 | 0.158 | 2.049", "0.00 | 0.00 | 0.000 | 1.001", "0.25 | 0.31 | 0.049 | 0.563", "0.50 | 0.63 | 0.181 | 0.250", "0.75 | 0.94 | 0.364 | 0.063", "1.00 | 1.25 | 0.576 | 0.000", "1.37 | 1.72 | 0.955 | 0.140", "1.78 | 2.22 | (1.522) | 0.601", "2.18 | 2.73 | – | 1.401", "2.61 | 3.27 | – | 2.600"]}, "host_crystal": {"primitive_cell_Å": ["-4.7596 0.0000 0.0000", "2.3798 -4.1219 0.0000", "-2.3798 1.3740 4.3321"], "supercell_matrix": [[-2, -3, -1], [0, 2, -1], [3, 0, -1]], "nearest_image_Å": 12.7, "means_over_directions_in_r²SCAN": {"optical_permittivity": 3.1, "static_permittivity": 10.1, "mean_longitudinal_optical_phonon_meV": 108}, "masses_of_one_band_and_valley_in_HSE06": {"electron": {"density_of_states": 0.38, "harmonic_mean": 0.38}, "hole": {"density_of_states": 2.1, "harmonic_mean": 0.9}}}, "notes_on_the_results": {"notes_with_values_in_HSE06_unless_they_name_another_method": ["This O_i–O_i(+1) lies 0.32 eV above the lowest that was found at that charge, and so is metastable. The level between the two charges' lowest states is at 1.38 eV from the valence band's edge.", "In HSE06 the carrier moves to other atoms on the way to the valence band, and the curves follow it. Its first orbital might give a lower barrier.", "In DD-r²SCAN and HISS the carrier changes its orbital on the defect between the minima. The curves keep to one orbital, so barriers beyond that change are less sure."]}, "run_times": ["HSE06 relaxation and search for lower electronic states in our DFT code, 4 runs (192 atoms): 17 to 35 s each on one H100.", "HSE06 in our DFT code: both charges' relaxations, the points of both curves, and the searches for lower electronic states (192 atoms): 148 s on one H100.", "HSE06 relaxation of the perfect supercell, and band edges in the primitive cell, in our DFT code (190 atoms): 22 s on one H200.", "HSE06 electron–phonon couplings with the band edges in our DFT code (192 atoms): 128 s on one H100.", "DD-r²SCAN in our DFT code: both charges' relaxations, the points of both curves, and the searches for lower electronic states (192 atoms): 201 s on one H100.", "DD-r²SCAN relaxation of the perfect supercell, and band edges in the primitive cell, in our DFT code (190 atoms): 14 s on one H200.", "HISS in our DFT code: both charges' relaxations, the points of both curves, and the searches for lower electronic states (192 atoms): 207 s on one H100.", "HISS relaxation of the perfect supercell, and band edges in the primitive cell, in our DFT code (190 atoms): 28 s on one H200.", "r²SCAN in our DFT code: both charges' relaxations, the points of both curves, and the searches for lower electronic states (192 atoms): 634 s on 32 vCPUs (Intel Xeon 6975P-C).", "r²SCAN relaxation of the perfect supercell, and band edges in the primitive cell, in our DFT code (190 atoms): 12 s on 32 vCPUs (AMD EPYC)."]}